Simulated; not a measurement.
{"material": "TaRhGe", "space_group": "Pnma (62)", "method": "Plane-wave PAW DFT in our DFT code, on a perfect, fully ordered crystal, which may really be disordered, or stable only at another pressure or temperature. The main method, r²SCAN, relaxed it at 0 K within its space group, and searched its primitive cell for a lower electronic or magnetic state. Its Fermi surface is in r²SCAN, PBEsol, LAK (the meta-GGA of Lebeda, Aschebrock and Kümmel), HSE06 and r²SCAN with spin–orbit coupling, all from that structure and any moments, with no further search. Spin–orbit coupling is left out unless it's named. The interpolated bands were cut into sheets at a row of energies, for a thermal mean at 295 K, and Chambers's formula was summed over the electrons' semiclassical orbits on them, without magnetic breakdown. Except in any section on phonons, the scattering isn't calculated. Every state is assumed to have either the same mean free path λ or the same relaxation time, whose size then cancels from the weak-field Hall coefficient.", "definitions": "The Hall tensor R is that of E = (R B) × J, and is negative for electrons. Its mean is a third of its trace. The Hall density is 1/|eR|, from that mean, and counts the carriers only for a single round pocket. ρλ is the resistivity times an equal path, and its mean is that of the mean conductivity. The Hall mobility is the size of the mean R over the mean resistivity, so in an anisotropic metal it mixes directions. It's left out where the anisotropy is extreme, or puts it above the mobility for every choice of axes. The ballistic conductance is per area of the named plane. x lies along a, y in the plane of a and b, and z at right angles to both.", "tests": "Our tests, as shares of a Hall tensor's largest component (or of 0.5e-10 m³/C, if that is more), for assumed scattering: in the main method, finer meshes and sheets moved about 4,000 metals' tensors at 0 K by a median 0.3%, about one in 100 by over 10%, and the worst by 56%. Our own sum over the triangles stands in for the orbits where the usual sheets failed, where ρλ differs over tenfold between directions, or where the tensors at 0 and 295 K lie very far apart. In PBEsol, VASP with BoltzTraP2 repeated 131 cells of up to 8 atoms within a median 2.5% for equal paths and 5% for equal times, though a tenth were over about 20% off, and the worst 73%. The finer settings moved the mean transverse magnetoresistance at 100 T nm by a median 0.3% of itself and up to 20%, where it's over 0.001%. HSE06's k-mesh is twice as coarse as the others', and neither it nor the phonons' meshes were tested.", "lab_check": "Our Hall coefficients missed their lab check, which was fixed beforehand for equal paths. In 15 nonmagnetic compounds at room temperature, two of them silicides and none an aluminide, the main method's differed from the measured ones by a median 59%, with one sign wrong, and 5 of 14 elements' signs were wrong too. For equal times the compounds' differed by 57%, with no sign wrong. With the phonons' own scattering they differed by 39%, with no sign wrong, in the 14 that gave a value. Most of the measurements are of films or were read off figures, and three doubtful ones were left out. Other studies of three of our worst misses, which we looked for only afterwards, differ from those used by up to tenfold and lie nearer to ours, so these figures may overstate our errors up to twofold.", "series": ["Crystals in Pnma with 4 Ge, 4 Rh and 4 X in the primitive cell: Hall coefficients", "Crystals in Pnma with 4 Rh, 4 Ta and 4 X in the primitive cell: Hall coefficients"], "doubts": ["Some of these results are doubtful; see the notes after them."], "with_the_phonons'_scattering": "Its phonons weren't calculated, so its stability is unchecked too.", "Hall_coefficient_at_295_K_for_assumed_scattering_1e-10_m3_C": {"r²SCAN": {"equal_mean_free_paths": {"field along a": 25.3, "field along b": 21.5, "field along c": -5.43, "mean": 13.8}, "equal_relaxation_times": {"field along a": -8.25, "field along b": -2.63, "field along c": -38.1, "mean": -16.3}}, "PBEsol": {"equal_mean_free_paths": {"field along a": 20.2, "field along b": 20.1, "field along c": -3.93, "mean": 12.1}, "equal_relaxation_times": {"field along a": -6.53, "field along b": 0.075, "field along c": -32.1, "mean": -12.9}}, "LAK": {"equal_mean_free_paths": {"field along a": 24.8, "field along b": 26.1, "field along c": -5.17, "mean": 15.2}, "equal_relaxation_times": {"field along a": -11.1, "field along b": -1.55, "field along c": -41.3, "mean": -18.0}}, "HSE06": {"equal_mean_free_paths": {"field along a": 21.9, "field along b": 29.7, "field along c": -3.07, "mean": 16.2}, "equal_relaxation_times": {"field along a": -17.8, "field along b": -2.89, "field along c": -42.8, "mean": -21.2}}, "r²SCAN with spin–orbit coupling": {"equal_mean_free_paths": {"field along a": 18.0, "field along b": 24.4, "field along c": -3.54, "mean": 13.0}, "equal_relaxation_times": {"field along a": -14.0, "field along b": -0.764, "field along c": -41.7, "mean": -18.8}}}, "its_mean_for_equal_paths": {"sign": "All 5 methods with a value have it positive, though they share that assumption.", "range_across_methods_1e-10_m3_C": 4.1, "as_percent_of_their_mean_size": 29.0, "equal_times_give_the_opposite_sign_in": ["r²SCAN", "PBEsol", "LAK", "HSE06", "r²SCAN with spin–orbit coupling"]}, "by_band_in_r²SCAN_for_equal_paths": {"about": "The bands near the Fermi level, upwards in energy, but for those with next to no part. Two that a screw axis sticks together on a face of the zone count as one.", "bands": [{"percent_of_the_conductivity": 54.1, "part_of_the_mean_Hall_coefficient_1e-10_m3_C": 45.7}, {"percent_of_the_conductivity": 45.9, "part_of_the_mean_Hall_coefficient_1e-10_m3_C": -31.9}]}, "magnetoresistance": {"about": "The rise of the resistivity in a field, in % and to no finer than 0.001, for equal paths. It depends only on the field times the path. A mean is over fields and currents along x, y and z. These values have no lab check.", "transverse_mean": {"r²SCAN": {"100 T nm": 3.3, "1000 T nm": 140.0}, "PBEsol": {"100 T nm": 3.2, "1000 T nm": 120.0}, "LAK": {"100 T nm": 3.3, "1000 T nm": 140.0}, "HSE06": {"100 T nm": 3.3, "1000 T nm": 140.0}, "r²SCAN with spin–orbit coupling": {"100 T nm": 3.5, "1000 T nm": 140.0}}, "longitudinal_mean": {"r²SCAN": {"100 T nm": 1.2, "1000 T nm": 22.0}, "PBEsol": {"100 T nm": 1.2, "1000 T nm": 21.0}, "LAK": {"100 T nm": 1.1, "1000 T nm": 22.0}, "HSE06": {"100 T nm": 1.1, "1000 T nm": 23.0}, "r²SCAN with spin–orbit coupling": {"100 T nm": 0.99, "1000 T nm": 19.0}}, "in_r²SCAN_at_100_T_nm": {"field along x": {"current along x": 1.4, "current along y": 3.0, "current along z": 4.4}, "field along y": {"current along x": 2.0, "current along y": 0.76, "current along z": 2.7}, "field along z": {"current along x": 3.8, "current along y": 3.7, "current along z": 1.5}}}, "Fermi_surface": {"r²SCAN": {"rho_lambda_1e-16_ohm_m2": {"along a": 65.4, "along b": 54.6, "along c": 75.2, "mean": 64.0}, "mean_speed_1e5_m_s": 2.99, "ballistic_conductance_1e15_S_m2": {"(001)": 0.109, "(100)": 0.118, "(010)": 0.13, "(110)": 0.126, "(101)": 0.11, "(011)": 0.125, "(111)": 0.123}}, "PBEsol": {"rho_lambda_1e-16_ohm_m2": {"along a": 60.2, "along b": 48.7, "along c": 69.5, "mean": 58.2}, "mean_speed_1e5_m_s": 2.86, "ballistic_conductance_1e15_S_m2": {"(001)": 0.119, "(100)": 0.129, "(010)": 0.144, "(110)": 0.14, "(101)": 0.12, "(011)": 0.139, "(111)": 0.136}}, "LAK": {"rho_lambda_1e-16_ohm_m2": {"along a": 70.1, "along b": 56.1, "along c": 79.2, "mean": 67.1}, "mean_speed_1e5_m_s": 2.98, "ballistic_conductance_1e15_S_m2": {"(001)": 0.104, "(100)": 0.111, "(010)": 0.126, "(110)": 0.122, "(101)": 0.104, "(011)": 0.121, "(111)": 0.118}}, "HSE06": {"rho_lambda_1e-16_ohm_m2": {"along a": 79.0, "along b": 57.2, "along c": 86.2, "mean": 71.9}, "mean_speed_1e5_m_s": 3.41, "ballistic_conductance_1e15_S_m2": {"(001)": 0.0955, "(100)": 0.0998, "(010)": 0.121, "(110)": 0.116, "(101)": 0.0951, "(011)": 0.115, "(111)": 0.112}}, "r²SCAN with spin–orbit coupling": {"rho_lambda_1e-16_ohm_m2": {"along a": 65.7, "along b": 57.4, "along c": 92.5, "mean": 69.1}, "mean_speed_1e5_m_s": 2.68, "ballistic_conductance_1e15_S_m2": {"(001)": 0.0927, "(100)": 0.113, "(010)": 0.121, "(110)": 0.12, "(101)": 0.102, "(011)": 0.115, "(111)": 0.115}}}, "at_0_K": {"Hall_coefficient_1e-10_m3_C": {"r²SCAN": {"equal_mean_free_paths": {"field along a": 42.4, "field along b": 34.0, "field along c": 6.45, "mean": 27.6}, "equal_relaxation_times": {"field along a": -1.88, "field along b": 1.21, "field along c": -39.9, "mean": -13.5}}, "PBEsol": {"equal_mean_free_paths": {"field along a": 36.2, "field along b": 25.5, "field along c": -1.89, "mean": 19.9}, "equal_relaxation_times": {"field along a": -1.13, "field along b": 3.12, "field along c": -33.3, "mean": -10.4}}, "LAK": {"equal_mean_free_paths": {"field along a": 42.3, "field along b": 38.3, "field along c": 5.25, "mean": 28.6}, "equal_relaxation_times": {"field along a": -4.69, "field along b": 2.47, "field along c": -44.5, "mean": -15.6}}, "HSE06": {"equal_mean_free_paths": {"field along a": 39.3, "field along b": 42.2, "field along c": 9.02, "mean": 30.2}, "equal_relaxation_times": {"field along a": -14.5, "field along b": -0.693, "field along c": -42.4, "mean": -19.2}}, "r²SCAN with spin–orbit coupling": {"equal_mean_free_paths": {"field along a": 35.7, "field along b": 39.9, "field along c": 9.69, "mean": 28.4}, "equal_relaxation_times": {"field along a": -9.52, "field along b": 4.44, "field along c": -45.3, "mean": -16.8}}}, "largest_change_of_a_component_with_finer_meshes_and_sheets_in_r²SCAN": {"equal_mean_free_paths": {"1e-10_m3_C": 0.059, "percent_of_the_largest_component": 0.1}, "equal_relaxation_times": {"1e-10_m3_C": 0.064, "percent_of_the_largest_component": 0.2}}}, "copper_calculated_likewise": {"Hall_coefficient_at_295_K_1e-10_m3_C": {"with_the_phonons'_scattering": {"r²SCAN": -0.399, "PBEsol": -0.389, "RPBE": -0.477}, "equal_mean_free_paths": {"r²SCAN": -0.357, "PBEsol": -0.358, "LAK": -0.35, "HSE06": -0.375}, "equal_relaxation_times": {"r²SCAN": -0.452, "PBEsol": -0.453, "LAK": -0.444, "HSE06": -0.472}}, "transverse_magnetoresistance_at_100_T_nm_percent": {"r²SCAN": 0.027, "PBEsol": 0.027, "LAK": 0.027, "HSE06": 0.028}}, "structure_in_r²SCAN": {"conventional_cell": {"lengths_A": [6.4315, 3.8297, 7.4254], "angles_deg": [90.0, 90.0, 90.0]}, "primitive_vectors_A": [[6.4315, 0.0, 0.0], [0.0, 3.8297, 0.0], [0.0, 0.0, 7.4254]], "fractional_sites": [["Ta", 0.0279, 0.25, 0.178], ["Ta", 0.4721, 0.75, 0.678], ["Ta", 0.9721, 0.75, 0.822], ["Ta", 0.5279, 0.25, 0.322], ["Rh", 0.1435, 0.25, 0.5632], ["Rh", 0.3565, 0.75, 0.0632], ["Rh", 0.8565, 0.75, 0.4368], ["Rh", 0.6435, 0.25, 0.9368], ["Ge", 0.2599, 0.25, 0.876], ["Ge", 0.2401, 0.75, 0.376], ["Ge", 0.7401, 0.75, 0.124], ["Ge", 0.7599, 0.25, 0.624]]}, "notes_on_the_results": {"doubts": ["The mean Hall coefficient's sign depends on the scattering: r²SCAN's for equal paths is the opposite of that for equal times, and so may be wrong.", "In r²SCAN its bands' parts of the mean Hall coefficient for equal paths nearly cancel, so unequal scattering could change even its sign."]}, "run_times": ["r²SCAN relaxation of the crystal, with a search for lower electronic states, in our DFT code (12 atoms): 183 s on 32 vCPUs (AMD EPYC).", "r²SCAN Fermi sheets at 295 K, with their orbits in a magnetic field, in our DFT code (12 atoms): 325 s on 16 vCPUs (AMD EPYC 9755).", "r²SCAN Fermi sheets at 0 K, with their orbits in a magnetic field, in our DFT code, 2 runs (12 atoms): 55 to 183 s each on 16 vCPUs (Intel Xeon).", "PBEsol Fermi sheets at 295 K, with their orbits in a magnetic field, in our DFT code (12 atoms): 170 s on 16 vCPUs (Intel Xeon).", "PBEsol Fermi sheets at 0 K, with their orbits in a magnetic field, in our DFT code (12 atoms): 35 s on 16 vCPUs (Intel Xeon).", "LAK Fermi sheets at 295 K, with their orbits in a magnetic field, in our DFT code (12 atoms): 197 s on 16 vCPUs (Intel Xeon).", "LAK Fermi sheets at 0 K, with their orbits in a magnetic field, in our DFT code (12 atoms): 60 s on 16 vCPUs (Intel Xeon).", "HSE06 Fermi sheets at 295 K, with their orbits in a magnetic field, in our DFT code (12 atoms): 163 s on 16 vCPUs (AMD EPYC).", "HSE06 Fermi sheets at 0 K, with their orbits in a magnetic field, in our DFT code (12 atoms): 290 s on 16 vCPUs (AMD EPYC 9755).", "r²SCAN with spin–orbit coupling Fermi sheets at 295 K, with their orbits in a magnetic field, in our DFT code (12 atoms): 240 s on 16 vCPUs (AMD EPYC).", "r²SCAN with spin–orbit coupling Fermi sheets at 0 K, with their orbits in a magnetic field, in our DFT code (12 atoms): 478 s on 16 vCPUs (Intel Xeon)."]}